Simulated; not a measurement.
{"formula": "Ca2Rh2Ge", "space_group": "Fdd2", "property": "optical response and colour of a metal", "method": {"name": "r²SCAN", "program": "dft", "known_error": "In our tests on 21 metals, its reflectance near 633 nm missed the measured one by 4 percentage points in the median, but by 19 to 28 in copper, TiN and AuAl₂, and in an earlier test by 38 in VN."}, "notes": ["The spectrum is that of independent particles, without local fields or spin–orbit coupling. The free electrons' damping isn't calculated, but taken as 0.1 eV. The transitions between bands are smeared by 0.1 eV, and their lifetimes, which would smooth peaks and dips, are left out.", "A reflectance is a flat surface's at normal incidence, and the colour is that of its mirror reflection in daylight. They and ε are means over polarisations. The film is free-standing and has that mean ε, and the sunlight is AM1.5G. The sphere is far smaller than the wavelength, and a value for a range is a mean over photon energy.", "The lowest plasmon is taken as the first energy at which ε₁ rises through zero with an ε₂ under 2, or under 5 if that zero is sharp. The strongest peak of energy loss can lie far higher. Over 8 eV ε₁ often grazes zero, so the plasmon can be many eV wide, and another zero could have counted. Its energy hasn't been tested against measurement."], "structure": {"cell": {"a": 10.18, "b": 14.597, "c": 5.619}, "sites": [["Ca", "16b", 0.0793, 0.2012, 0], ["Rh", "16b", 0.0905, 0.1293, 0.4965], ["Ge", "8a", 0, 0, 0.2808]], "relaxed_in": "r²SCAN", "starting_structure": "a calculated one, made by putting other elements into a structure from the Materials Project or the Crystallography Open Database and relaxing it with the learned potential PET-OMat"}, "values": {"unscreened_plasma_energy_of_free_electrons_eV": 2.79, "least_unscreened_plasma_energy_over_polarisations_eV": 2.04, "polarisation_of_plasmon_and_onset": "along b", "lowest_plasmon_eV": 10.59, "interband_onset_eV": null, "reflectance_percent": {"450 nm": 46, "550 nm": 47, "633 nm": 51, "650 nm": 52}, "permittivity_at_633_nm": {"ε1": -0.17, "ε2": 14}, "interband_ε2": {"0.5 eV": 47, "0.75 eV": 38, "1 eV": 26, "1.25 eV": 21, "1.5 eV": 19, "2 eV": 14, "3 eV": 11, "5 eV": 5.8}, "plasmonic_quality_−ε1/ε2_at_633_nm": 0.01, "colour_CIELAB": {"L*": 75, "a*": 2, "b*": 2, "C*": 3}, "sunlight_absorbed_by_an_opaque_piece_percent": 48, "daylight_through_a_10_nm_film_percent": 33, "width_of_hyperbolic_range_eV": 0.0, "absorption_of_a_small_sphere_in_water_um2_per_um3": {"400 to 700 nm": 19, "700 to 1350 nm": 5.9}, "mean_interband_ε2_from_800_to_2500_nm": 29}, "ground_state": {"method": "r²SCAN", "program": "dft", "energy_above_hull_meV_per_atom": 13, "magnetic_order": "none"}, "notes_on_the_results": {"notes": ["The free electrons' plasma energy is 2.79 eV (2.1 along a, 3.8 along b and 2.0 along c). The plasmon is given for light polarised along b, where the crystal conducts best. That polarisation's ε₁ first rises through zero at 4.42 eV, but with an ε₂ of 4.7 that is too damped to count as a plasmon. With such a loss a zero counts only if its width is under a fifth of its energy, and this one's width is 3.91 eV. The lowest zero that is sharp, or has little loss, is the plasmon at 10.59 eV.", "For light polarised along b, the ε₂ of the transitions between bands is already over 1 at 0.3 eV, the lowest energy that is looked at, so no onset is given. A clear window, in which it stays under 1 just above the plasmon, is looked for only where the plasmon lies under 5 eV.", "At 633 nm, by axis, ε is 1.7 + 17i along a, −8.2 + 12i along b and 5.9 + 13i along c. Depending on the polarisation, it reflects 50% along a, 63% along b and 42% along c, a contrast of 21 points.", "The absorption of a small sphere of it in water has no strong, clear peak between 0.5 and 5 eV, but rises to 67 μm² per μm³ by 5 eV. The sphere's plasmon needs ε₁ near −3.5 and a small ε₂.", "From 0.31 eV to 3.87 eV, ε₁ is negative for one polarisation and positive for another, and that is the widest of several such stretches. But to count as hyperbolic it has to be larger in size than ε₂ in both, and no such range is 0.05 eV wide. Within that stretch it comes nearest at 1.72 eV, where ε is 4.3 + 19i along a, −13 + 18i along b and 7.3 + 13i along c.", "The remaining notes are on the crystal's structure and ground state.", "The crystal lies 13 meV per atom above another structure of this formula, one from OQMD in space group C2/c."]}, "run_times": {"this_property": ["r²SCAN single point with independent-particle optics (10 atoms, 324 k-points, 170 bands, k·p interpolation between the k-points): 3.4 min on 4 vCPUs (AMD EPYC)."]}}